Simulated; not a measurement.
{"formula": "C32H30Mn2N2O10", "space_group": "P-1", "property": "one free layer's structure and bands, and the energy to peel it off the crystal", "method": {"name": "r²SCAN+rVV10, with HSE06 for the gap that is marked so", "program": "dft", "known_error": "Layers with moments or a Hubbard U are all but untested against measurement, and in our tests of r²SCAN+rVV10 on others its exfoliation energies lay within the wide scatter of measurements for three crystals and 35% under the one measurement for a fourth, the gaps of 11 monolayers were on average a fifth narrower than tunnelling spectra give on a substrate (which itself narrows them), and the ionisation energies of three dichalcogenides were within 0.15 eV of the usual values on a substrate, so that with the narrow gaps their affinities came out 0.4 to 0.6 eV too large, while wide-gap BN's ionisation energy was 1.5 eV too small. Those tests were all without HSE06."}, "notes": ["The layers touch through hydrogen atoms and may be held by hydrogen bonds, which hold none of the crystals in our tests.", "Here k is in the reciprocal vectors of the layer's cell.", "The layer's values leave out spin–orbit coupling.", "The free layer keeps the order of spins that it has within the crystal, though the crystal as a whole is antiferromagnetic, and no other was tried.", "The shortest contact between the crystal's layers is H–O.", "The layer was relaxed with about 14 Å of vacuum between its images, keeping its symmetry, and wasn't tested for distortions or unstable vibrations. Its cell is converged to about 0.3% by its stress, with any steps made between relaxations in fixed cells.", "The space group and the ground state are the bulk crystal's, as are the sizes of the errors in the later notes, though their warnings about the method hold for the layer too.", "The remaining notes are on the crystal's structure and ground state.", "Without a U, the gap in r²SCAN+rVV10 of a compound with moments on an open d shell can be several times too narrow.", "r²SCAN+rVV10 can choose the wrong magnetic order, or give one to a crystal that really has none."], "caution": "Some of these results are doubtful; see the notes after them.", "structure": {"free_layer": {"layer_group_in_its_standard_setting": "p1", "cell": {"a": 8.499, "b": 13.493, "gamma": 105.46}, "columns": ["element", "x", "y", "height_Å", "moment_within_its_sphere_μB"], "atoms": [["N", 0.3828, 0.6489, -0.261, 0.01], ["N", 0.0215, 0.2466, 0.3, -0.01], ["H", 0.2076, 0.7871, -5.877, 0.0], ["H", 0.1459, 0.606, -5.151, 0.0], ["H", 0.1163, 0.9141, -4.482, 0.0], ["H", 0.9942, 0.4723, -3.868, 0.0], ["H", 0.8651, 0.4913, -2.55, 0.0], ["H", 0.5622, 0.3897, -2.533, 0.0], ["H", 0.9751, 0.8584, -2.339, 0.0], ["H", 0.4655, 0.7127, -2.085, 0.0], ["H", 0.2152, 0.1448, -2.031, 0.0], ["H", 0.3699, 0.8682, -1.774, 0.0], ["H", 0.115, 0.2971, -1.558, 0.0], ["H", 0.2522, 0.9842, -1.387, 0.0], ["H", 0.5894, 0.352, -1.088, 0.0], ["H", 0.9057, 0.7445, -0.625, 0.0], ["H", 0.9835, 0.6372, -0.561, 0.0], ["H", 0.4224, 0.259, 0.565, 0.0], ["H", 0.5008, 0.1519, 0.636, 0.0], ["H", 0.8167, 0.5445, 1.097, 0.0], ["H", 0.1495, 0.9098, 1.456, 0.0], ["H", 0.2873, 0.5965, 1.586, 0.0], ["H", 0.0349, 0.0287, 1.849, 0.0], ["H", 0.1854, 0.7476, 2.077, 0.0], ["H", 0.9405, 0.185, 2.139, 0.0], ["H", 0.4306, 0.0382, 2.352, 0.0], ["H", 0.8429, 0.506, 2.54, 0.0], ["H", 0.5408, 0.4054, 2.544, 0.0], ["H", 0.4128, 0.4248, 3.868, 0.0], ["H", 0.2885, 0.9829, 4.492, 0.0], ["H", 0.2591, 0.2912, 5.149, 0.0], ["H", 0.1965, 0.1099, 5.877, 0.0], ["Mn", 0.4298, 0.501, -0.898, 4.11], ["Mn", 0.9761, 0.3955, 0.909, -4.11], ["C", 0.1438, 0.7639, -4.943, 0.0], ["C", 0.1091, 0.662, -4.533, 0.0], ["C", 0.0935, 0.8348, -4.161, 0.0], ["C", 0.0269, 0.6293, -3.339, 0.0], ["C", 0.9878, 0.5168, -2.968, 0.0], ["C", 0.0134, 0.8032, -2.961, 0.0], ["C", 0.9818, 0.7018, -2.52, 0.0], ["C", 0.1072, 0.4941, -1.951, 0.0], ["C", 0.4039, 0.7244, -1.173, 0.0], ["C", 0.9082, 0.6742, -1.162, 0.0], ["C", 0.1526, 0.1495, -1.099, 0.0], ["C", 0.7348, 0.606, -1.099, 0.0], ["C", 0.3502, 0.8113, -0.987, 0.0], ["C", 0.0965, 0.2348, -0.841, 0.0], ["C", 0.1997, 0.9851, -0.398, 0.0], ["C", 0.1334, 0.0718, -0.137, -0.01], ["C", 0.2691, 0.8229, 0.2, 0.01], ["C", 0.2022, 0.9092, 0.468, 0.0], ["C", 0.3063, 0.6594, 0.879, 0.0], ["C", 0.0538, 0.0848, 1.051, 0.0], ["C", 0.6711, 0.2908, 1.109, 0.0], ["C", 0.2493, 0.7442, 1.148, 0.0], ["C", 0.4979, 0.2223, 1.169, 0.0], ["C", 0.001, 0.1722, 1.226, 0.0], ["C", 0.2983, 0.4024, 1.957, 0.0], ["C", 0.4242, 0.1949, 2.528, 0.0], ["C", 0.4184, 0.3801, 2.969, 0.0], ["C", 0.3923, 0.0936, 2.971, 0.0], ["C", 0.379, 0.2676, 3.343, 0.0], ["C", 0.3116, 0.0622, 4.169, 0.0], ["C", 0.2962, 0.2351, 4.535, 0.0], ["C", 0.261, 0.1332, 4.946, 0.0], ["O", 0.2451, 0.4892, -2.361, 0.01], ["O", 0.6415, 0.5946, -2.093, 0.02], ["O", 0.5061, 0.368, -1.703, 0.01], ["O", 0.0627, 0.4835, -0.745, -0.02], ["O", 0.7207, 0.3329, -0.008, -0.02], ["O", 0.6855, 0.5635, 0.017, 0.02], ["O", 0.3414, 0.4122, 0.747, 0.02], ["O", 0.8997, 0.5285, 1.715, -0.01], ["O", 0.7639, 0.3026, 2.106, -0.02], ["O", 0.1609, 0.4077, 2.373, -0.01]], "relaxed_in": "r²SCAN+rVV10"}, "bulk_crystal": {"cell": {"a": 7.583, "b": 8.044, "c": 13.538, "alpha": 77.2, "beta": 74.75, "gamma": 63.5}, "sites": [["N", "2i", 0.0095, 0.1389, 0.3007], ["H", "2i", 0.0782, 0.4601, 0.5956], ["H", "2i", 0.1258, 0.3643, 0.937], ["H", "2i", 0.148, 0.9077, 0.7853], ["H", "2i", 0.1176, 0.0342, 0.0594], ["H", "2i", 0.1915, 0.3865, 0.7458], ["H", "2i", 0.1765, 0.4773, 0.4075], ["H", "2i", 0.2017, 0.6315, 0.9627], ["H", "2i", 0.1923, 0.1801, 0.3734], ["H", "2i", 0.3485, 0.7401, 0.3006], ["H", "2i", 0.3798, 0.9516, 0.9444], ["H", "2i", 0.4491, 0.6226, 0.0539], ["H", "2i", 0.4013, 0.1573, 0.568], ["H", "2i", 0.4706, 0.131, 0.2258], ["H", "2i", 0.4544, 0.3179, 0.5845], ["H", "2i", 0.4658, 0.348, 0.8052], ["Mn", "2i", 0.241, 0.8323, 0.5637], ["C", "2i", -0.0078, 0.0994, 0.2132], ["C", "2i", 0.0143, 0.3719, 0.8977], ["C", "2i", 0.0172, 0.2368, 0.5751], ["C", "2i", 0.0522, 0.3821, 0.7908], ["C", "2i", 0.0446, 0.585, 0.3781], ["C", "2i", 0.0888, 0.6079, 0.2615], ["C", "2i", 0.1418, 0.0671, 0.1267], ["C", "2i", 0.1687, 0.6258, 0.0462], ["C", "2i", 0.18, 0.1495, 0.3021], ["C", "2i", 0.2702, 0.6132, 0.2045], ["C", "2i", 0.3082, 0.6192, 0.0976], ["C", "2i", 0.3225, 0.0738, 0.1285], ["C", "2i", 0.3376, 0.1194, 0.2188], ["C", "2i", 0.4188, 0.6231, 0.2547], ["C", "2i", 0.4681, 0.5495, 0.6772], ["C", "2i", 0.4935, 0.0308, 0.0438], ["O", "2i", 0.1074, 0.7788, 0.4632], ["O", "2i", 0.1931, 0.1104, 0.5779], ["O", "2i", 0.378, 0.5276, 0.6169], ["O", "2i", 0.4559, 0.708, 0.6821], ["O", "2i", 0.487, 0.8085, 0.438]], "relaxed_in": "r²SCAN+rVV10", "starting_structure": "a measured one from the Crystallography Open Database"}}, "values": {"exfoliation_energy_meV_per_Å2": 22.6, "exfoliation_energy_meV_per_atom": 33, "layer_band_gap_eV": 0.87, "layer_gap_is_direct": null, "layer_least_direct_gap_within_one_spin_eV": 0.87, "layer_least_direct_gap_at": "k = (0.5, −0.5)", "layer_band_gap_hse06_eV": 2.39, "layer_ionisation_energy_eV": 4.23, "layer_electron_affinity_eV": 3.36, "layer_magnetic_order": "ferrimagnetic", "layer_net_moment_μB_per_formula_unit": 0.0, "layer_thickness_between_outermost_nuclei_Å": 11.75, "layer_strain_when_freed_percent": {"least": -2.0, "greatest": 3.3}, "layer_spacing_in_the_crystal_Å": 6.49, "shortest_contact_between_layers_Å": 1.75}, "ground_state": {"method": "r²SCAN+rVV10", "program": "dft", "energy_above_hull_meV_per_atom": 156, "magnetic_order": "antiferromagnetic"}, "notes_on_the_results": {"notes": ["The layer changes its shape when it's freed, with atoms moving by up to 0.7 Å.", "The layer's gap comes out indirect, with its valence top at k = (0.5, 0) and its conduction bottom at k = (0.5, −0.5), but by under 0.1 eV, too little for the method to settle.", "In HSE06, by the DFT code, at the same positions and without spin–orbit coupling, the layer's gap is 2.39 eV. The crystal's gap in HSE06 is 2.62 eV.", "The formula unit of the layer's net moment is MnC₁₆O₅NH₁₅."]}, "run_times": {"this_property": ["r²SCAN+rVV10 single point, 5 runs (76 atoms, spin-polarised): from 50 s (30 k-points) to 1.8 min (12 k-points, cell with vacuum) on 16 vCPUs (AMD EPYC), summing to 5.4 min.", "r²SCAN+rVV10 relaxation in a fixed cell, 8 runs (76 atoms, 6 k-points, spin-polarised, cell with vacuum): from 4.0 min (15 steps) to 7.6 min (23 steps) on 16 vCPUs (AMD EPYC), summing to 44 min.", "r²SCAN+rVV10 single point with band energies, 2 runs (76 atoms, 12 k-points, spin-polarised, cell with vacuum): 5.0 min (bands at 30 k-points) and 6.7 min (bands at 45 k-points) on 16 vCPUs (AMD EPYC).", "HSE06 single point with band energies, 2 runs (76 atoms, bands at 2 k-points, spin-polarised): 81 s (12 k-points) and 3.0 min (4 k-points, cell with vacuum) on 32 vCPUs (AMD EPYC).", "Together these used 19 vCPU-hours."]}}